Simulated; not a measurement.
{"formula": "HfTiFe", "space_group": "Imma", "property": "relaxed structure and formation energy", "method": {"name": "r²SCAN", "program": "dft", "known_error": "On magnetic metals in our tests, it missed measured formation enthalpies by 0.08 eV per atom and volumes by 2% on average. Its competing phases and elements may have used any of our builds. Put on one zero, their energies agreed within 0.13 meV per atom in nine of ten, but about one magnetic run in fifty ended in another state."}, "notes": ["A learned potential took the relaxation's first steps, and DFT finished it. No distortion of lower symmetry was looked for, except any that an order of spins or orbitals brings, so the crystal may be unstable against one.", "The values with spin–orbit coupling rest on a further run, with no atom moved and the spins started along c. All the others leave it out.", "The hull is built from a list of measured and predicted phases of these elements, in the same method. Most of those were relaxed by a learned potential and then loosely by DFT, which in a few left the potential's cell as it was.", "In our tests the cohesive energies of 22 transition metals missed by 0.4 eV per atom on average, and a compound carries its elements' errors in proportion.", "The states at the Fermi level are averaged over about 0.1 eV.", "The formation energy is relative to hcp Hf, ω-Ti (lower in r²SCAN than its usual form) and ferromagnetic bcc Fe.", "Our list of phases has no other structure of this formula, so none was compared.", "r²SCAN puts the magnetic metals Cr, Fe and Co too low in energy beside many of their compounds, so one that has been made can seem unstable, most of all where that element is among its competing phases. In our tests, the formation energies of CoSb, Co₂P, Zr₂Co, HfCo₂, FeGe, FeSi and Cr₃Si lay about 0.1 to 0.2 eV per atom above measured ones, but those of Pt's alloys with Cr or Fe (CrPt₃, FePt, FePt₃ and Fe₃Pt) lay about as far below.", "r²SCAN can give a metal moments that are too large, or that the real one lacks, and can choose the wrong order."], "values": {"formation_energy_eV_per_atom": -0.133, "energy_above_hull_meV_per_atom": 20, "cohesive_energy_eV_per_atom": 5.37, "band_gap_eV": 0.0, "states_at_fermi_level_per_eV_per_atom": 0.47, "unenhanced_sommerfeld_coefficient_mJ_per_K2_per_mol_of_atoms": 1.12, "density_g_per_cm3": 9.53, "volume_Å3_per_atom": 16.39, "magnetic_order": "ferrimagnetic", "kind_of_order_is_decided_in_this_method": true, "net_moment_μB_per_formula_unit": 0.23, "formation_energy_with_spin_orbit_eV_per_atom": -0.137, "band_gap_with_spin_orbit_eV": 0.0, "states_at_fermi_level_with_spin_orbit_per_eV_per_atom": 0.49, "dimensions_of_bonding": 3, "is_polar": false, "nearest_neighbours_Å": {"Ti–Fe": 2.57, "Hf–Fe": 2.89}, "neighbours": {"Hf": "6 Fe (2 at 2.89 and 4 at 3.14 Å), 6 Ti (2 at 3.02 and 4 at 3.03 Å) and 4 Hf (2 at 3.17 and 2 at 3.18 Å)", "Ti": "4 Fe at 2.57 Å, 2 Ti at 2.71 Å and 6 Hf (2 at 3.02 and 4 at 3.03 Å) [icosahedron]", "Fe": "4 Ti at 2.57 Å, 2 Fe at 2.58 Å and 6 Hf (2 at 2.89 and 4 at 3.14 Å) [icosahedron]"}, "lowest_mixture_of_other_formulas": [{"formula": "TiFe", "space_group": "Pm-3m", "share_of_atoms": 0.667, "formation_energy_eV_per_atom": -0.228, "structure_is_from": "the Materials Project"}, {"formula": "Hf", "share_of_atoms": 0.333}], "energy_above_that_mixture_meV_per_atom": 20}, "structure": {"cell": {"a": 5.159, "b": 5.413, "c": 7.045}, "sites": [["Hf", "4e", 0, 0.25, 0.6175], ["Ti", "4a", 0, 0, 0], ["Fe", "4c", 0.25, 0.25, 0.25]], "relaxed_in": "r²SCAN", "before_relaxation": {"source": "a calculated one from the Alexandria database", "space_group": "Imma", "cell": {"a": 5.192, "b": 5.426, "c": 6.854}, "sites": [["Hf", "4e", 0, 0.25, 0.6137], ["Ti", "4a", 0, 0, 0], ["Fe", "4c", 0.25, 0.25, 0.25]]}}, "run_times": {"relaxation_and_ground_state": ["The learned potential PET-OMat, first guess at the structure, which DFT may not use (6 atoms): 7 s on 4 vCPUs (AMD EPYC).", "r²SCAN single point, 4 runs (6 atoms, spin-polarised): from 19 s (108 k-points) to 51 s (384 k-points, light settings) on 4 vCPUs (AMD EPYC), summing to 2.7 min.", "r²SCAN relaxation, 3 runs (spin-polarised, 6 steps): from 16 s (6 atoms, 432 k-points) to 80 s (24 atoms, 110 k-points) on 16 vCPUs (AMD EPYC), summing to 2.4 min.", "r²SCAN single point, 4 runs (6 atoms, light settings): from 12 s (8×8×8 k-mesh) to 26 s (432 k-points, spin-polarised) on 4 vCPUs (AMD EPYC), summing to 76 s.", "r²SCAN single point, 14 runs (spin-polarised): from 11 s (6 atoms, 10×10×10 k-mesh) to 76 s (24 atoms, 240 k-points) on 16 vCPUs (AMD EPYC), summing to 6.4 min.", "r²SCAN relaxation, unconverged (12 atoms, 240 k-points, spin-polarised, 25 steps): 5.0 min on 16 vCPUs (AMD EPYC).", "r²SCAN relaxation (12 atoms, 240 k-points, spin-polarised, 6 steps): 2.2 min on 16 vCPUs (AMD EPYC).", "r²SCAN single point with band energies (6 atoms, 10×10×10 k-mesh, bands at 371 k-points, spin-polarised): 18 s on 16 vCPUs (AMD EPYC).", "r²SCAN single point with density of states (6 atoms, 6×6×6 k-mesh, 12×12×12 k-mesh for the density of states, spin-polarised): 12 s on 16 vCPUs (AMD EPYC).", "r²SCAN+SOC single point with density of states (6 atoms, 6×6×6 k-mesh, 12×12×12 k-mesh for the density of states): 27 s on 16 vCPUs (AMD EPYC).", "Together these used 4.8 vCPU-hours."]}}